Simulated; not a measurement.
{"formula": "Rb7H5Se", "space_group": "Cmcm", "property": "orbital make-up of the electronic states", "method": {"name": "r²SCAN+rVV10, with Löwdin's projections of the states", "program": "our DFT code", "known_error": "In our tests on 61 crystals, our DFT code and VASP agreed within 0.05 eV on a centre and 1 point on a share nine times in ten, but another choice of orbitals often changes a share by 10 to 60% of itself, and typically moves a centre by 0.1 eV, or by 0.3 for an early metal's d and 0.7 for a metal's p."}, "notes": ["Our DFT code projects the states on free atoms' orbitals, made orthogonal by Löwdin's method, and our own script averages over energy, so counts and shares are approximate.", "A shell's centre is the mean energy of the middle 80% of its filled states, over all its element's atoms, and its marks are the means around their 10% and 90% points. Its count includes its share of the bonds, so a formally empty shell has one too.", "Energies are from the valence-band top, and states are counted down to −12 eV, or −17 for Rb 4p and Se 4p. A shell may have gaps between its marks, so its centre is a mean and needn't be a level. Weight in a distant band can pull a mark far out, and the centre too.", "The shares of the highest filled and the lowest empty state are means over any states that are degenerate with them. Those within 0.3 eV can differ, since a flatter band nearby can outweigh that state.", "These states are calculated without spin–orbit coupling, which would split Rb 4p and Se 4p.", "The remaining notes are on the crystal's structure and ground state.", "The gap in r²SCAN+rVV10 is typically 20 to 30% too narrow, by our tests."], "caution": "Some of these results are doubtful; see the notes after them.", "structure": {"cell": {"a": 4.474, "b": 13.671, "c": 24.968}, "sites": [["Rb", "4c", 0, 0.4738, 0.25], ["Rb", "8f", 0, 0.0959, 0.611], ["Rb", "8f", 0, 0.182, 0.1708], ["Rb", "8f", 0, 0.3664, 0.5337], ["H", "4a", 0, 0, 0], ["H", "8f", 0, 0.2732, 0.0701], ["H", "8f", 0, 0.4587, 0.6401], ["Se", "4c", 0, 0.7982, 0.25]], "relaxed_in": "r²SCAN+rVV10", "starting_structure": "a calculated one from the Alexandria database"}, "values": {"filled_shells": {"Rb 4p": {"electrons_per_atom": 6.0, "centre_eV": -11.31, "lower_mark_eV": -11.6, "upper_mark_eV": -11.1}, "H 1s": {"electrons_per_atom": 1.6, "centre_eV": -1.28, "lower_mark_eV": -1.8, "upper_mark_eV": -0.9}, "Se 4p": {"electrons_per_atom": 5.4, "centre_eV": -0.64, "lower_mark_eV": -1.0, "upper_mark_eV": -0.2}}, "shares_within_0.3_eV_of_the_valence_band_top_percent": {"Se 4p": 94, "H 1s": 1, "the rest": 5}, "shares_within_0.3_eV_of_the_conduction_band_bottom_percent": {"H 1s": 5, "Se 4p": 3, "the rest": 92}, "shares_of_the_highest_filled_state_percent": {"Se 4p": 96, "the rest": 4}, "shares_of_the_lowest_empty_state_percent": {"H 1s": 9, "Se 4p": 1, "the rest": 90}}, "ground_state": {"method": "r²SCAN+rVV10", "program": "our DFT code", "energy_above_hull_meV_per_atom": 26, "magnetic_order": "none"}, "notes_on_the_results": {"notes": ["The highest energy at which Rb 4p holds most of the states is −11.03 eV, and the next band begins 0.75 eV above that.", "The rest of the states lies in shells that aren't named, such as most elements' outer s, or in no orbital, as between the atoms. At the conduction-band bottom it is so large that the named shells are a poor description. Most metals' empty p shells aren't projected on, so their neighbours' counts and shares take in part of that weight."]}, "run_times": {"this_property": ["Our DFT code, r²SCAN+rVV10 single point with density of states (26 atoms, 108 k-points, 507-point k-mesh for the density of states): 3.7 min on 16 vCPUs (Intel Xeon)."]}}